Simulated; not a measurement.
{"formula": "Bi4Si3O12", "space_group": "I-43d", "property": "shifts of the vibrations at Γ with pressure", "method": {"name": "harmonic modes at Γ, from force constants by perturbation theory in r²SCAN, in cells with 2% less and more volume, with the shape and atoms relaxed", "program": "The DFT code, with our own scripts for the modes and their slopes", "known_error": "In our tests on 14 insulators without moments, half of 62 measured slopes, all under 10 cm⁻¹ per GPa, were met within 0.4, and nine in ten within 1.1."}, "notes": ["A Grüneisen parameter is −d ln ν/d ln V, and a slope is that times the frequency over the bulk modulus, both at zero pressure and 0 K.", "In our tests, two codes' Grüneisen parameters differed by up to 0.15 for lines above 170 cm⁻¹, and mostly by up to 0.4 for those from 90 to 150, and none under 90 was compared. For a line near 90 cm⁻¹ that pressure softens fast, they were −5.9 and −4.4.", "Polar modes are taken at their transverse frequencies.", "The vibrations are calculated without spin–orbit coupling, which can shift them with such heavy atoms.", "The remaining notes are on the crystal's structure and ground state.", "With spin–orbit coupling a gap in r²SCAN is usually too narrow, so it needn't be nearer the real one than the gap without."], "caution": "The crystal's structure or ground state is in some doubt; see the notes after the results.", "values": {"highest_mode_slope_cm-1_per_GPa": 4.3, "highest_mode_gruneisen_parameter": 0.28, "least_gruneisen_parameter_of_modes_from_50_cm-1": -0.5, "modes": [{"frequency_cm-1": 54, "symmetry": "T1", "allowed_in": "neither Raman nor infrared", "gruneisen_parameter": 1.0, "slope_cm-1_per_GPa": 0.8, "kinetic_energy_and_motion": "Bi 86%"}, {"frequency_cm-1": 66, "symmetry": "T2", "allowed_in": "Raman and infrared", "gruneisen_parameter": 1.8, "slope_cm-1_per_GPa": 1.8, "kinetic_energy_and_motion": "Bi 90%"}, {"frequency_cm-1": 82, "symmetry": "A2", "allowed_in": "neither Raman nor infrared", "gruneisen_parameter": 1.4, "slope_cm-1_per_GPa": 1.7, "kinetic_energy_and_motion": "Bi 88%"}, {"frequency_cm-1": 91, "symmetry": "T1", "allowed_in": "neither Raman nor infrared", "gruneisen_parameter": -0.4, "slope_cm-1_per_GPa": -0.5, "kinetic_energy_and_motion": "Bi 80%, O 20%"}, {"frequency_cm-1": 96, "symmetry": "A1", "allowed_in": "Raman", "gruneisen_parameter": 0.3, "slope_cm-1_per_GPa": 0.5, "kinetic_energy_and_motion": "Bi 87%"}, {"frequency_cm-1": 100, "symmetry": "E", "allowed_in": "Raman", "gruneisen_parameter": 0.9, "slope_cm-1_per_GPa": 1.4, "kinetic_energy_and_motion": "Bi 77%, O 20%"}, {"frequency_cm-1": 107, "symmetry": "T2", "allowed_in": "Raman and infrared", "gruneisen_parameter": 1.1, "slope_cm-1_per_GPa": 1.7, "kinetic_energy_and_motion": "Bi 94%"}, {"frequency_cm-1": 107, "symmetry": "T1", "allowed_in": "neither Raman nor infrared", "gruneisen_parameter": 0.1, "slope_cm-1_per_GPa": 0.2, "kinetic_energy_and_motion": "Bi 65%, O 33%"}, {"frequency_cm-1": 128, "symmetry": "T1", "allowed_in": "neither Raman nor infrared", "gruneisen_parameter": -0.5, "slope_cm-1_per_GPa": -1.0, "kinetic_energy_and_motion": "O 69%, Bi 26%"}, {"frequency_cm-1": 134, "symmetry": "E", "allowed_in": "Raman", "gruneisen_parameter": 1.1, "slope_cm-1_per_GPa": 2.1, "kinetic_energy_and_motion": "O 51%, Bi 48%"}, {"frequency_cm-1": 150, "symmetry": "E", "allowed_in": "Raman", "gruneisen_parameter": 0.0, "slope_cm-1_per_GPa": -0.1, "kinetic_energy_and_motion": "Bi 66%, O 34%"}, {"frequency_cm-1": 152, "symmetry": "T2", "allowed_in": "Raman and infrared", "gruneisen_parameter": 1.1, "slope_cm-1_per_GPa": 2.5, "kinetic_energy_and_motion": "O 75%, Si 17%; shifts SiO₄ groups"}, {"frequency_cm-1": 168, "symmetry": "T1", "allowed_in": "neither Raman nor infrared", "gruneisen_parameter": 0.2, "slope_cm-1_per_GPa": 0.6, "kinetic_energy_and_motion": "O 71%, Bi 19%; shifts SiO₄ groups"}, {"frequency_cm-1": 170, "symmetry": "T2", "allowed_in": "Raman and infrared", "gruneisen_parameter": 1.29, "slope_cm-1_per_GPa": 3.4, "kinetic_energy_and_motion": "O 66%, Bi 18%, Si 16%; shifts SiO₄ groups"}, {"frequency_cm-1": 197, "symmetry": "T1", "allowed_in": "neither Raman nor infrared", "gruneisen_parameter": 0.86, "slope_cm-1_per_GPa": 2.6, "kinetic_energy_and_motion": "O 75%, Si 15%; stretches Bi–O"}, {"frequency_cm-1": 200, "symmetry": "A1", "allowed_in": "Raman", "gruneisen_parameter": -0.31, "slope_cm-1_per_GPa": -0.9, "kinetic_energy_and_motion": "O 87%; turns SiO₄ groups"}, {"frequency_cm-1": 206, "symmetry": "T2", "allowed_in": "Raman and infrared", "gruneisen_parameter": 0.35, "slope_cm-1_per_GPa": 1.1, "kinetic_energy_and_motion": "O 90%; turns SiO₄ groups"}, {"frequency_cm-1": 237, "symmetry": "T1", "allowed_in": "neither Raman nor infrared", "gruneisen_parameter": 2.06, "slope_cm-1_per_GPa": 7.4, "kinetic_energy_and_motion": "O 81%, Si 18%; shifts SiO₄ groups"}, {"frequency_cm-1": 263, "symmetry": "T1", "allowed_in": "neither Raman nor infrared", "gruneisen_parameter": 0.71, "slope_cm-1_per_GPa": 2.9, "kinetic_energy_and_motion": "O 90%; turns SiO₄ groups"}, {"frequency_cm-1": 275, "symmetry": "T2", "allowed_in": "Raman and infrared", "gruneisen_parameter": 0.77, "slope_cm-1_per_GPa": 3.2, "kinetic_energy_and_motion": "O 91%; turns SiO₄ groups"}, {"frequency_cm-1": 306, "symmetry": "A2", "allowed_in": "neither Raman nor infrared", "gruneisen_parameter": 0.04, "slope_cm-1_per_GPa": 0.2, "kinetic_energy_and_motion": "O 63%, Si 29%; shifts SiO₄ groups"}, {"frequency_cm-1": 308, "symmetry": "E", "allowed_in": "Raman", "gruneisen_parameter": 0.34, "slope_cm-1_per_GPa": 1.6, "kinetic_energy_and_motion": "O 96%; bends SiO₄ groups"}, {"frequency_cm-1": 312, "symmetry": "T2", "allowed_in": "Raman and infrared", "gruneisen_parameter": 0.43, "slope_cm-1_per_GPa": 2.0, "kinetic_energy_and_motion": "O 99%; bends SiO₄ groups"}, {"frequency_cm-1": 326, "symmetry": "A2", "allowed_in": "neither Raman nor infrared", "gruneisen_parameter": 0.28, "slope_cm-1_per_GPa": 1.4, "kinetic_energy_and_motion": "O 98%; bends SiO₄ groups"}, {"frequency_cm-1": 333, "symmetry": "E", "allowed_in": "Raman", "gruneisen_parameter": -0.08, "slope_cm-1_per_GPa": -0.4, "kinetic_energy_and_motion": "O 63%, Si 31%; shifts SiO₄ groups"}, {"frequency_cm-1": 355, "symmetry": "T2", "allowed_in": "Raman and infrared", "gruneisen_parameter": 0.17, "slope_cm-1_per_GPa": 0.9, "kinetic_energy_and_motion": "O 61%, Si 33%; shifts SiO₄ groups"}, {"frequency_cm-1": 391, "symmetry": "A1", "allowed_in": "Raman", "gruneisen_parameter": 0.88, "slope_cm-1_per_GPa": 5.3, "kinetic_energy_and_motion": "O 100%; bends SiO₄ groups"}, {"frequency_cm-1": 420, "symmetry": "T1", "allowed_in": "neither Raman nor infrared", "gruneisen_parameter": 0.48, "slope_cm-1_per_GPa": 3.1, "kinetic_energy_and_motion": "O 96%; bends SiO₄ groups"}, {"frequency_cm-1": 433, "symmetry": "E", "allowed_in": "Raman", "gruneisen_parameter": 0.61, "slope_cm-1_per_GPa": 4.0, "kinetic_energy_and_motion": "O 99%; bends SiO₄ groups"}, {"frequency_cm-1": 477, "symmetry": "T2", "allowed_in": "Raman and infrared", "gruneisen_parameter": 0.27, "slope_cm-1_per_GPa": 1.9, "kinetic_energy_and_motion": "O 75%, Si 25%; bends SiO₄ groups"}, {"frequency_cm-1": 480, "symmetry": "A2", "allowed_in": "neither Raman nor infrared", "gruneisen_parameter": 0.47, "slope_cm-1_per_GPa": 3.5, "kinetic_energy_and_motion": "O 71%, Si 27%; bends SiO₄ groups"}, {"frequency_cm-1": 488, "symmetry": "E", "allowed_in": "Raman", "gruneisen_parameter": 0.41, "slope_cm-1_per_GPa": 3.0, "kinetic_energy_and_motion": "O 75%, Si 24%; bends SiO₄ groups"}, {"frequency_cm-1": 501, "symmetry": "T2", "allowed_in": "Raman and infrared", "gruneisen_parameter": 0.01, "slope_cm-1_per_GPa": 0.1, "kinetic_energy_and_motion": "O 61%, Si 38%; bends SiO₄ groups"}, {"frequency_cm-1": 508, "symmetry": "T1", "allowed_in": "neither Raman nor infrared", "gruneisen_parameter": 0.04, "slope_cm-1_per_GPa": 0.3, "kinetic_energy_and_motion": "O 61%, Si 38%; bends SiO₄ groups"}, {"frequency_cm-1": 531, "symmetry": "T2", "allowed_in": "Raman and infrared", "gruneisen_parameter": 0.24, "slope_cm-1_per_GPa": 1.9, "kinetic_energy_and_motion": "O 70%, Si 28%; bends SiO₄ groups"}, {"frequency_cm-1": 547, "symmetry": "T1", "allowed_in": "neither Raman nor infrared", "gruneisen_parameter": 0.2, "slope_cm-1_per_GPa": 1.6, "kinetic_energy_and_motion": "O 69%, Si 28%; bends SiO₄ groups"}, {"frequency_cm-1": 872, "symmetry": "T2", "allowed_in": "Raman and infrared", "gruneisen_parameter": 0.46, "slope_cm-1_per_GPa": 6.1, "kinetic_energy_and_motion": "O 59%, Si 41%; stretches Si–O antisymmetrically"}, {"frequency_cm-1": 877, "symmetry": "E", "allowed_in": "Raman", "gruneisen_parameter": 0.51, "slope_cm-1_per_GPa": 6.8, "kinetic_energy_and_motion": "O 70%, Si 30%; stretches Si–O antisymmetrically"}, {"frequency_cm-1": 884, "symmetry": "T1", "allowed_in": "neither Raman nor infrared", "gruneisen_parameter": 0.33, "slope_cm-1_per_GPa": 4.5, "kinetic_energy_and_motion": "O 91%; stretches Si–O"}, {"frequency_cm-1": 886, "symmetry": "A1", "allowed_in": "Raman", "gruneisen_parameter": 0.3, "slope_cm-1_per_GPa": 4.0, "kinetic_energy_and_motion": "O 100%; stretches Si–O symmetrically"}, {"frequency_cm-1": 886, "symmetry": "T2", "allowed_in": "Raman and infrared", "gruneisen_parameter": 0.54, "slope_cm-1_per_GPa": 7.3, "kinetic_energy_and_motion": "O 61%, Si 39%; stretches Si–O antisymmetrically"}, {"frequency_cm-1": 888, "symmetry": "T1", "allowed_in": "neither Raman nor infrared", "gruneisen_parameter": 0.47, "slope_cm-1_per_GPa": 6.4, "kinetic_energy_and_motion": "O 68%, Si 32%; stretches Si–O antisymmetrically"}, {"frequency_cm-1": 898, "symmetry": "E", "allowed_in": "Raman", "gruneisen_parameter": 0.39, "slope_cm-1_per_GPa": 5.3, "kinetic_energy_and_motion": "O 91%; stretches Si–O"}, {"frequency_cm-1": 932, "symmetry": "T1", "allowed_in": "neither Raman nor infrared", "gruneisen_parameter": 0.46, "slope_cm-1_per_GPa": 6.6, "kinetic_energy_and_motion": "O 63%, Si 36%; stretches Si–O antisymmetrically"}, {"frequency_cm-1": 943, "symmetry": "T2", "allowed_in": "Raman and infrared", "gruneisen_parameter": 0.45, "slope_cm-1_per_GPa": 6.5, "kinetic_energy_and_motion": "O 62%, Si 38%; stretches Si–O antisymmetrically"}, {"frequency_cm-1": 984, "symmetry": "A2", "allowed_in": "neither Raman nor infrared", "gruneisen_parameter": 0.28, "slope_cm-1_per_GPa": 4.3, "kinetic_energy_and_motion": "O 61%, Si 39%; stretches Si–O antisymmetrically"}], "bulk_modulus_GPa": 65}, "structure": {"cell": {"a": 10.312}, "sites": [["Bi", "16c", 0.0839, 0.0839, 0.0839], ["Si", "12a", 0.375, 0, 0.25], ["O", "48e", 0.0379, 0.1178, 0.6904]], "relaxed_in": "r²SCAN", "starting_structure": "a measured one from the Crystallography Open Database"}, "ground_state": {"method": "r²SCAN", "program": "dft", "energy_above_hull_meV_per_atom": 0, "magnetic_order": "none"}, "notes_on_the_results": {"notes": ["A separate calculation of its harmonic spectrum, by frozen waves, found no imaginary mode at its own wavevectors.", "The remaining notes are on the crystal's structure and ground state.", "The ground state's band edges weren't searched for again with spin–orbit coupling, so its gap with that may be too wide.", "Without spin–orbit coupling, a wide gap in r²SCAN of an oxide of Bi is typically within about 10% of the measured edge of absorption."]}, "run_times": {"this_property": ["r²SCAN relaxation in a fixed cell, 3 runs (38 atoms, 5×5×5 k-mesh): from 25 s (2 steps) to 51 s (5 steps) on 16 vCPUs (AMD EPYC), summing to 1.9 min.", "r²SCAN DFPT Γ-point phonons with their ground state, 3 runs (38 atoms, 3×3×3 k-mesh): 68 to 76 s each on 16 vCPUs (AMD EPYC), summing to 3.6 min.", "Together these used 87 vCPU-minutes."]}}